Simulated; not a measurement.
{"property": "adsorption energy", "adsorbate": "Cl", "adsorbate_name": "chlorine atom", "adsorbate_formula": "Cl", "surface": "W(110), with half a layer of O in threefold hollows (2×1)", "series": ["Adsorption of single atoms on W(110), with half a layer of O in threefold hollows (2×1), changing the element", "Adsorption of Cl on metals with adsorbed O, changing the metal, with its usual cover of O"], "definition": "The energy of the slab with one adsorbate, less those of the relaxed clean slab and the free adsorbate, so that a negative one means binding. It has no zero-point, thermal or spin–orbit term.", "method": "Plane-wave PAW DFT, with a dipole correction and Gaussian smearing of 0.2 eV, extrapolated to none. r²SCAN+rVV10 relaxed the slabs at a cutoff of 570 eV with a Γ-centred 3×3 mesh. rev-vdW-DF2, vdW-DF2 and RPBE each relaxed the lowest structure and its references again, with no search of its own (so a looser form may be lower in it) and with the slab scaled to its own lattice, at 510 eV (570 for vdW-DF2). The free adsorbate is in a box, at Γ with 0.01 eV of smearing. The DFT code's cutoffs are the middle of a smooth edge, and its single points have its search for lower electronic states. The slab's runs have no spin, and that with the adsorbate was tested for a magnetic state.", "slab": "The slab was cut from the bulk crystal, with 4 atomic layers. The lowest 2 are held at the bulk's places. Its cell has 64 W and 8 O, and one adsorbate on one side, which is 0.88 per nm².", "search": "The learned potential PET-MAD with D3 and another learned potential proposed poses from 128 starts and 8 further moves. DFT took a few steps in 3 trials, and went on to relax 1. The search didn't look for reactions with the surface or for sites beneath it, which may lie lower. Starts were put in contact, so a barrier may lie between the gas and a structure here.", "known_errors": "This sort of face wasn't checked against measurements. On others r²SCAN+rVV10 mostly bound small adsorbates too strongly, with mean errors of 23% for atoms, radicals and CO on bare metals, 31% for other molecules there and 41% on bare conducting compounds. Against the RPA on its own structures, on Cu, Ru, Mo and TiN, r²SCAN+rVV10 bound molecules more strongly by 0.42 eV on average (44%, in 38 cases), and atoms and radicals by 0.45 eV (12%, in 17). rev-vdW-DF2 did so by 21% and 13%. In 70 random cases, two searches that were at least as thorough as this one differed by over 0.05 eV in five (by up to 1.2 eV, or about 50%), and in a sixth only one of them found a minimum with the molecule whole. So a lower structure is missed in a few per cent or more. In 25 cases, 1.3 to 2 times the area moved the energy by 0.02 eV on average (1%), and 0.19 at most. On ten metallic faces two more held layers moved CO's and O's energies by 0.06 eV on average (2%), and by 0.13 at most.", "adsorption_energy_eV": {"r²SCAN+rVV10": -3.96, "rev-vdW-DF2": -3.81, "vdW-DF2": -3.2, "RPBE": -3.21}, "the_same_from_half_of_Cl2_eV": {"r²SCAN+rVV10": -2.65, "rev-vdW-DF2": -2.39, "vdW-DF2": -2.07, "RPBE": -1.92}, "in_r²SCAN+rVV10": {"geometry": {"about": "A bond here is a distance within 0.4 Å of the sum of two covalent radii, or 0.3 Å with H.", "binding": "It is bonded to 3 W of the surface, in a hollow with no atom of the next layer beneath it.", "bonds_to_the_surface": {"adsorbate Cl to surface W (which had 1 O among its neighbours)": {"ang": [2.47, 2.69], "bond_index_ICOBI": [0.38, 0.23]}, "adsorbate Cl to surface W (which had 2 O among its neighbours)": {"ang": [2.6], "bond_index_ICOBI": [0.26]}}, "height_of_its_lowest_Cl_over_the_outermost_O_ang": 0.83, "largest_move_in_the_slab_but_for_H_ang": {"O": 0.1}, "shortest_distance_to_its_periodic_images_ang": 10.95}, "parts_of_the_energy_eV": {"straining_the_slab": 0.15, "joining_the_two_in_those_shapes": -4.11}, "rVV10's_term_within_the_whole_eV": -0.22, "bader_charges_e": {"net_on_the_adsorbate's_atoms": -0.55, "at_its_closest_bonds_before_and_after": {"surface W (which had 2 O among its neighbours)": [0.64, 0.77], "surface W (which had 1 O among its neighbours)": [0.38, 0.58]}}, "work_function_clean_and_covered_eV": [5.13, 5.13], "d_band_centre_of_the_clean_site_from_the_fermi_level_eV": {"W": -0.18}, "moments_muB": {"free_adsorbate": 1.0, "clean_slab": 0.0, "slab_with_the_adsorbate": 0.0, "of_which_on_the_adsorbate_by_hirshfeld": 0.0}, "vibrations": {"about": "Harmonic and unscaled. The slab is fixed but for atoms bonded to the adsorbate (unless 6.5 or more times as heavy as their partner), so some modes are partly the slab's. The zero-point change is with all of it fixed. The adsorbed list has only modes with over 12% of their kinetic energy on the adsorbate. Modes against the surface are rough, and those under 100 cm⁻¹ aren't listed.", "adsorbed_per_cm": [280], "change_of_zero_point_energy_on_adsorption_eV": 0.03}, "structure": {"about": "In Å, from the slab's nearest atom, with z along the outward normal.", "cell_ang": [[10.951, 0.0, 0.0], [-3.65, 10.325, 0.0], [0.0, 0.0, 25.0]], "adsorbate": ["Cl -1.23 0.85 1.97"], "nearest_atoms_of_the_slab": ["W 0.00 0.00 0.00", "W -2.69 -0.04 0.01", "W -0.97 2.65 -0.02", "O 1.50 0.88 1.14", "O -4.12 0.91 1.13", "O 0.53 3.49 1.15", "O -3.16 -1.73 1.15", "W -3.61 2.55 -0.02", "W -1.75 -2.63 0.00", "W 1.90 2.52 -0.01"]}}, "as_the_other_functionals_relaxed_it": {"rev-vdW-DF2": {"lattice_longer_by_percent": 0.3, "bond_from_its_Cl_to_W_ang": 2.48}, "vdW-DF2": {"lattice_longer_by_percent": 2.7, "binding": "It is bonded to 2 W of the surface.", "bond_from_its_Cl_to_W_ang": 2.54}, "RPBE": {"lattice_longer_by_percent": 1.1, "bond_from_its_Cl_to_W_ang": 2.5}}, "orbital_levels_from_the_vacuum_eV": {"about": "An empty level within 1.2 eV of the vacuum is left out.", "r²SCAN+rVV10": {"free_adsorbate": {"highest_filled": -8.41, "lowest_empty": -7.13}}}, "runs_below": "They are those on the slab with its adsorbate, and any that ran out of memory. The references' had like inputs, and are left out with their warnings. The first steps were stopped after six on purpose, which the DFT code can call a failure.", "run_times": ["relaxations with a learned potential, and not DFT (73 atoms): 8 s on one shared H100.", "search for poses with the learned potential PET-MAD-S 1.6.0 and D3 (73 atoms): 201 s on 16 vCPUs (Intel Xeon).", "r²SCAN+rVV10 first steps from several poses in the DFT code (73 atoms): 1,123 s on 8 vCPUs (AMD EPYC).", "r²SCAN+rVV10 forces at displaced structures, for vibrations, in the DFT code (73 atoms): 2,829 s on 8 vCPUs (AMD EPYC).", "r²SCAN+rVV10 single point (73 atoms): 753 s on 16 vCPUs (AMD EPYC).", "run in the DFT code that needed more memory: 485 s on 8 vCPUs (AMD EPYC).", "rev-vdW-DF2 relaxation (73 atoms): 162 s on 8 vCPUs (AMD EPYC).", "rev-vdW-DF2 single point (73 atoms): 98 s on 8 vCPUs (AMD EPYC).", "vdW-DF2 relaxation (73 atoms): 556 s on 8 vCPUs (AMD EPYC).", "vdW-DF2 single point (73 atoms): 90 s on 8 vCPUs (AMD EPYC).", "RPBE relaxation (73 atoms): 244 s on 8 vCPUs (AMD EPYC).", "RPBE single point (73 atoms): 68 s on 8 vCPUs (AMD EPYC)."]}